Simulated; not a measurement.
{"formula": "SrNi5B2", "space_group": "Immm", "property": "optical response and colour of a metal", "method": {"name": "r²SCAN", "program": "dft", "known_error": "In our tests on 21 metals, its reflectance near 633 nm missed the measured one by 4 percentage points in the median, but by 19 to 28 in copper, TiN and AuAl₂, and in an earlier test by 38 in VN."}, "notes": ["The spectrum is that of independent particles, without local fields or spin–orbit coupling. The free electrons' damping isn't calculated, but taken as 0.1 eV. The transitions between bands are smeared by 0.1 eV, and their lifetimes, which would smooth peaks and dips, are left out.", "A reflectance is a flat surface's at normal incidence, and the colour is that of its mirror reflection in daylight. They and ε are means over polarisations. The film is free-standing and has that mean ε, and the sunlight is AM1.5G. The sphere is far smaller than the wavelength, and a value for a range is a mean over photon energy.", "The lowest plasmon is taken as the first energy at which ε₁ rises through zero with an ε₂ under 2, or under 5 if that zero is sharp. The strongest peak of energy loss can lie far higher. Over 8 eV ε₁ often grazes zero, so the plasmon can be many eV wide, and another zero could have counted. Its energy hasn't been tested against measurement."], "values": {"unscreened_plasma_energy_of_free_electrons_eV": 3.79, "least_unscreened_plasma_energy_over_polarisations_eV": 2.87, "polarisation_of_plasmon_and_onset": "along b", "lowest_plasmon_eV": 13.38, "interband_onset_eV": null, "reflectance_percent": {"450 nm": 55, "550 nm": 59, "633 nm": 62, "650 nm": 62}, "permittivity_at_633_nm": {"ε1": -6.1, "ε2": 23}, "interband_ε2": {"0.5 eV": 40, "0.75 eV": 35, "1 eV": 35, "1.25 eV": 36, "1.5 eV": 34, "2 eV": 22, "3 eV": 12, "5 eV": 4.8}, "plasmonic_quality_−ε1/ε2_at_633_nm": 0.27, "colour_CIELAB": {"L*": 81, "a*": 1, "b*": 3, "C*": 3}, "sunlight_absorbed_by_an_opaque_piece_percent": 40, "daylight_through_a_10_nm_film_percent": 23, "width_of_hyperbolic_range_eV": 0.0, "absorption_of_a_small_sphere_in_water_um2_per_um3": {"400 to 700 nm": 17, "700 to 1350 nm": 4.0}, "mean_interband_ε2_from_800_to_2500_nm": 35}, "structure": {"cell": {"a": 3.421, "b": 6.136, "c": 8.94}, "sites": [["Sr", "2a", 0, 0, 0], ["Ni", "2d", 0.5, 0, 0.5], ["Ni", "8l", 0, 0.1875, 0.3321], ["B", "4j", 0.5, 0, 0.2774]], "relaxed_in": "r²SCAN", "starting_structure": "a calculated one from the Alexandria database"}, "ground_state": {"method": "r²SCAN", "program": "dft", "energy_above_hull_meV_per_atom": 79, "magnetic_order": "none"}, "notes_on_the_results": {"notes": ["The free electrons' plasma energy is 3.79 eV (3.8 along a, 4.5 along b and 2.9 along c). The plasmon is given for light polarised along b, where the crystal conducts best. That polarisation's ε₁ first rises through zero at 7.68 eV, but with an ε₂ of 3.2 that is too damped to count as a plasmon. With such a loss a zero counts only if its width is under a fifth of its energy, and this one's width is 5.24 eV. The lowest zero that is sharp, or has little loss, is the plasmon at 13.38 eV.", "For light polarised along b, the ε₂ of the transitions between bands is already over 1 at 0.3 eV, the lowest energy that is looked at, so no onset is given. A clear window, in which it stays under 1 just above the plasmon, is looked for only where the plasmon lies under 5 eV.", "At 633 nm, depending on the polarisation, it reflects 59% along a, 66% along b and 60% along c, a contrast of 7 points.", "The absorption of a small sphere of it in water has no strong, clear peak between 0.5 and 5 eV, but rises to 87 μm² per μm³ by 5 eV. The sphere's plasmon needs ε₁ near −3.5 and a small ε₂.", "From 4.96 eV to 7.68 eV, ε₁ is negative for one polarisation and positive for another, and that is the widest of several such stretches. But to count as hyperbolic it has to be larger in size than ε₂ in both, and no such range is 0.05 eV wide. Within that stretch it comes nearest at 5.92 eV, where ε is −1.5 + 2.6i along a, −0.16 + 4.7i along b and 1.5 + 4.0i along c."]}, "run_times": {"this_property": ["r²SCAN single point with independent-particle optics (8 atoms, 640 k-points, 160-point k-mesh for the optics, 115 bands, k·p interpolation between the k-points): 78 s on 4 vCPUs (AMD EPYC)."]}}